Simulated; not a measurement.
{"material": "amorphous Al₅₄Zr₂₀Sr₁₆Y₁₀ oxynitride with 44% N", "family": "amorphous high-κ oxides", "design": {"base": "Al", "second": "Y", "second_percent": 10, "third": "Sr", "third_percent": 16, "fourth": "Zr", "fourth_percent": 20, "nitrogen": 44}, "nominal_atomic_percent": {"Al": 24.04, "N": 24.41, "O": 31.07, "Sr": 7.12, "Y": 4.45, "Zr": 8.91}, "method": "One cell of this glass, which learned potentials quenched from the melt and DFT then relaxed. One cell's values scatter about the glass's. Springs kept the hot anions from pairing. So fast a quench leaves more disorder than a real glass has, and the composition may really crystallise or unmix. VASP then calculated the cells in r²SCAN+rVV10 at one k-point, without spin. A cell counts as relaxed if no force is over 0.15 eV/Å. A learned potential proposes how the ions follow a strain or a field, and directions in which it slides are pinned. That can leave one cell's modulus a fifth too high. The moduli are Voigt's averages, an upper bound. Neighbours are counted within 1.32 times the cation's usual distance to its three nearest anions, and their means are over the cations. The mean bond length averages each kind of bond's median. The formation energy is from the elements' crystals and molecules, whose runs had their own cutoff and k-meshes, with no correction. The electrons' responses are plain r²SCAN's. The spectrum is of independent electrons on a finer mesh, with the empty bands raised by HSE06's shift. Tauc's line is fitted where α is 30,000 to 200,000 per cm, and no gap is given where it ends well below the cells' lowest transitions. The index is at 633 nm, from ε∞ in a finite field, with that spectrum's dispersion.", "check_against_measurements": {"summary": "Against measurements on dense films and bulk glasses of oxides and oxynitrides, this method's mean error, and its root-mean-square error in a change, were: density 1% low and 5% (45 cases); Young's modulus 18% low and 21% (29 cases); index 1% high and 3% (34 cases); dielectric constant κ 3% low and 37% (76 cases); Tauc gap 13% low and 23% (31 cases, and 1 with no value). Over amorphous materials of all sorts, they were 1% high and 2% for 50 bond lengths, and 1% high and 13% for 53 coordination numbers. No formation energy or thermal conductivity was compared.", "properties": {"density": {"bar": "met", "least_change_taken_as_resolved": "12%"}, "Young's modulus": {"bar": "missed, with an error in a change of 21% (23% among films), against a bar of 11% and 64% for predicting no change", "least_change_taken_as_resolved": "26%"}, "refractive index": {"bar": "missed, with an error in a change of 4.1% among films, against a bar of 3.5% and 19% for predicting no change", "least_change_taken_as_resolved": "7%"}, "dielectric constant κ": {"bar": "missed, with an error in a change of 37% (45% among films), against a bar of 15% and 90% for predicting no change", "least_change_taken_as_resolved": "57%"}, "Tauc gap": {"bar": "missed, with an error in a change of 23%, against a bar of 9% and 39% for predicting no change", "least_change_taken_as_resolved": "26%"}, "mean bond length": {"bar": "missed, with an error in a change of 2.7% among films, against a bar of 2% and 22% for predicting no change", "least_change_taken_as_resolved": "4%"}, "mean coordination number": {"bar": "missed, with an error in a change of 13% (15% among films), against a bar of 10% and 69% for predicting no change", "least_change_taken_as_resolved": "17%"}}}, "atoms_in_the_cell": {"Al": 24, "N": 25, "O": 31, "Sr": 7, "Y": 5, "Zr": 9}, "density_g_per_cm3": 4.089, "youngs_modulus_gpa": 130.088, "mean_coordination": 4.956, "mean_bond_length_angstrom": 2.144, "formation_energy_ev_per_atom": -2.477, "static_dielectric_constant": 14.302, "refractive_index": 2.069, "tauc_gap_ev": 3.805, "bulk_modulus_gpa": 110.251, "shear_modulus_gpa": 49.905, "electronic_dielectric_constant": 4.093, "hse06_gap_between_levels_at_gamma_ev": 3.417, "failures": [], "structure_from_the_learned_potential": {"cubic_cell_side_angstrom": 11.121, "positions_angstrom": {"Al": [[6.203, 3.433, 8.361], [4.655, 0.089, 2.929], [2.175, 5.208, 0.919], [9.71, 9.183, 0.777], [6.315, 8.91, 4.251], [7.295, 0.197, 4.008], [7.775, 9.201, 6.922], [10.593, 3.9, 11.121], [1.158, 9.115, 7.366], [8.194, 7.08, 2.683], [4.626, 3.208, 2.208], [0.372, 3.224, 4.245], [2.714, 6.413, 7.249], [2.306, 9.863, 10.029], [5.818, 1.787, 0.269], [10.086, 0.89, 2.701], [10.302, 0.845, 5.733], [3.819, 7.339, 10.368], [8.421, 7.759, 8.845], [6.065, 6.672, 9.0], [0.024, 0.681, 11.075], [5.877, 2.925, 4.752], [3.622, 4.457, 9.357], [8.966, 4.728, 8.707]], "N": [[4.403, 1.28, 1.527], [10.136, 0.886, 9.587], [0.345, 5.268, 0.867], [2.912, 3.765, 1.723], [10.541, 10.794, 1.372], [8.051, 3.094, 8.212], [6.115, 3.388, 1.191], [5.551, 3.074, 6.59], [2.688, 9.268, 6.372], [3.87, 10.28, 9.218], [2.651, 4.648, 7.781], [6.541, 8.122, 7.868], [4.585, 3.918, 3.975], [8.874, 3.283, 0.097], [5.918, 1.828, 9.371], [0.803, 9.428, 9.141], [3.174, 6.133, 5.403], [3.236, 10.12, 3.386], [3.188, 2.685, 9.896], [7.988, 6.11, 9.435], [11.119, 10.654, 6.716], [5.4, 4.901, 9.062], [5.57, 7.241, 10.741], [9.379, 8.364, 7.36], [7.508, 9.904, 5.225]], "O": [[0.552, 2.405, 0.168], [2.698, 8.509, 0.032], [10.615, 4.505, 9.408], [9.115, 8.861, 10.193], [7.987, 10.637, 8.085], [7.394, 3.763, 4.396], [10.915, 0.31, 4.146], [3.759, 7.353, 8.464], [2.099, 3.034, 4.669], [7.204, 0.686, 0.232], [4.967, 0.004, 6.984], [5.789, 1.199, 4.242], [2.924, 5.739, 10.525], [2.794, 1.815, 7.153], [1.788, 0.055, 0.084], [11.089, 8.094, 1.1], [8.567, 1.23, 5.638], [8.347, 1.017, 2.907], [10.468, 2.646, 2.934], [1.17, 7.272, 7.417], [9.674, 6.983, 3.664], [8.118, 5.565, 1.859], [9.334, 5.169, 7.015], [2.364, 6.395, 2.307], [4.986, 8.42, 5.289], [1.058, 8.241, 3.722], [8.392, 8.59, 1.769], [6.813, 7.342, 3.701], [10.825, 2.599, 5.814], [0.56, 4.987, 3.998], [6.114, 10.158, 2.949]], "Sr": [[2.176, 0.409, 5.293], [0.794, 2.69, 8.422], [5.847, 6.007, 5.407], [9.978, 9.229, 4.602], [6.507, 9.466, 0.402], [10.734, 6.456, 5.888], [0.342, 6.952, 9.91]], "Y": [[8.176, 3.314, 2.242], [6.878, 0.928, 7.012], [6.789, 5.328, 0.14], [1.591, 9.539, 1.841], [8.718, 3.425, 6.06]], "Zr": [[3.002, 8.365, 4.633], [4.537, 9.21, 7.5], [3.455, 3.507, 6.321], [4.12, 1.094, 8.652], [10.08, 10.217, 8.525], [2.76, 4.915, 3.738], [0.179, 6.54, 2.465], [2.609, 2.062, 0.543], [8.307, 1.788, 9.986]]}}, "structure_relaxed_by_dft": {"cubic_cell_side_angstrom": 11.105, "positions_angstrom": {"Al": [[6.194, 3.432, 8.344], [4.653, 0.098, 2.928], [2.158, 5.212, 0.908], [9.687, 9.174, 0.777], [6.29, 8.89, 4.244], [7.277, 0.182, 3.996], [7.756, 9.177, 6.915], [10.574, 3.886, 11.102], [1.166, 9.118, 7.373], [8.171, 7.072, 2.683], [4.619, 3.203, 2.208], [0.375, 3.22, 4.238], [2.7, 6.412, 7.246], [2.315, 9.853, 10.036], [5.812, 1.788, 0.271], [10.073, 0.882, 2.692], [10.305, 0.845, 5.719], [3.812, 7.322, 10.355], [8.41, 7.75, 8.828], [6.076, 6.655, 8.994], [0.034, 0.681, 11.054], [5.86, 2.918, 4.745], [3.615, 4.455, 9.343], [8.962, 4.723, 8.677]], "N": [[4.395, 1.29, 1.524], [10.13, 0.896, 9.561], [0.329, 5.25, 0.875], [2.915, 3.777, 1.709], [10.516, 10.78, 1.356], [8.042, 3.097, 8.19], [6.109, 3.389, 1.191], [5.533, 3.073, 6.579], [2.687, 9.258, 6.377], [3.878, 10.271, 9.223], [2.635, 4.644, 7.77], [6.525, 8.113, 7.871], [4.567, 3.906, 3.971], [8.851, 3.278, 0.089], [5.924, 1.83, 9.355], [0.807, 9.434, 9.147], [3.156, 6.115, 5.404], [3.226, 10.111, 3.386], [3.188, 2.679, 9.861], [7.979, 6.097, 9.401], [0.011, 10.637, 6.704], [5.394, 4.896, 9.036], [5.567, 7.219, 10.729], [9.365, 8.349, 7.343], [7.486, 9.884, 5.223]], "O": [[0.551, 2.403, 0.177], [2.698, 8.493, 0.038], [10.599, 4.496, 9.391], [9.107, 8.85, 10.174], [7.967, 10.614, 8.071], [7.373, 3.758, 4.389], [10.917, 0.304, 4.132], [3.736, 7.357, 8.46], [2.099, 3.022, 4.645], [7.197, 0.687, 0.233], [4.973, 11.096, 6.982], [5.781, 1.2, 4.228], [2.909, 5.73, 10.497], [2.804, 1.825, 7.133], [1.79, 0.058, 0.093], [11.061, 8.082, 1.105], [8.572, 1.215, 5.635], [8.339, 1.0, 2.91], [10.448, 2.639, 2.937], [1.166, 7.28, 7.438], [9.642, 6.972, 3.672], [8.125, 5.553, 1.86], [9.335, 5.159, 6.989], [2.343, 6.396, 2.287], [4.978, 8.392, 5.297], [1.051, 8.212, 3.738], [8.368, 8.572, 1.761], [6.773, 7.321, 3.679], [10.835, 2.587, 5.814], [0.549, 4.978, 3.997], [6.104, 10.14, 2.947]], "Sr": [[2.173, 0.411, 5.289], [0.795, 2.687, 8.387], [5.848, 5.984, 5.406], [9.962, 9.21, 4.623], [6.477, 9.456, 0.386], [10.754, 6.45, 5.886], [0.328, 6.948, 9.89]], "Y": [[8.157, 3.302, 2.242], [6.876, 0.931, 7.003], [6.795, 5.309, 0.14], [1.589, 9.514, 1.84], [8.719, 3.417, 6.037]], "Zr": [[2.995, 8.353, 4.636], [4.541, 9.184, 7.507], [3.447, 3.529, 6.288], [4.122, 1.094, 8.632], [10.069, 10.209, 8.51], [2.752, 4.915, 3.714], [0.157, 6.526, 2.468], [2.613, 2.072, 0.539], [8.296, 1.784, 9.968]]}}, "run_times": ["melt and quench on the learned potential PET-MAD-S 1.6 (with VASP's single points, to correct its pressure), 6 runs (99 to 101 atoms): 8,037 to 12,166 s each on 4 vCPUs (AMD EPYC).", "r²SCAN+rVV10 relaxation in VASP, 6 runs (99 to 101 atoms): 272 to 902 s each on 16 vCPUs (AMD EPYC).", "r²SCAN response to a field in VASP, 4 runs (99 to 101 atoms): 920 to 1,903 s each on 16 vCPUs (AMD EPYC, Intel Xeon).", "r²SCAN+rVV10 force constants in VASP, 4 runs (99 to 101 atoms): 512 to 1,070 s each on 16 vCPUs (AMD EPYC, Intel Xeon).", "r²SCAN+rVV10 elastic constants in VASP, 6 runs (99 to 101 atoms): 648 to 1,499 s each on 16 vCPUs (AMD EPYC, Intel Xeon).", "HSE06 levels in VASP, 4 runs (99 to 101 atoms): 155 to 515 s each on 16 vCPUs (AMD EPYC, Intel Xeon).", "r²SCAN optical spectrum in VASP, 4 runs (99 to 101 atoms): 448 to 780 s each on 16 vCPUs (AMD EPYC, Intel Xeon)."]}